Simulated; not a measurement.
{"formula": "Cs2LiAsO4", "space_group": "Cmc2_1", "property": "large polarons", "method": {"name": "r²SCAN, by Fröhlich's model and Feynman's solution of it, from the band masses, the Born charges and the vibrations at Γ", "program": "dft", "known_error": "In our tests on six simple semiconductors and halides, the electrons' coupling lay within 20% of the value that follows from measurements in five (listed by Devreese, arXiv:cond-mat/0004497) and was half of it in CuCl (whose measured phonon we took from memory), and holes, edges of d or f bands and compounds of Pb, Bi or Po weren't tested."}, "notes": ["Spin–orbit coupling is left out. Where an edge is made of the levels of As, other than s levels, it can change that carrier's mass severalfold, and the other values change with the mass.", "Masses are in electron masses, at the polar phonons' energy from each band edge, and α is the Fröhlich coupling. The model leaves out short-range forces, which can trap a carrier whatever its α.", "Here k is in the reciprocal vectors of the cell that is given.", "The remaining notes are on the crystal's structure and ground state.", "The gap in r²SCAN is typically 20 to 30% too narrow, by our tests."], "caution": "Some of these results are doubtful; see the notes after them.", "values": {"electron_frohlich_coupling": 3.44, "electron_polaron_binding_meV": 117, "electron_polaron_mass_m_e": 0.94, "hole_frohlich_coupling": 15.5, "hole_polaron_binding_meV": null, "hole_polaron_mass_m_e": null, "mean_longitudinal_polar_phonon_meV": 32}, "structure": {"cell": {"a": 5.979, "b": 12.261, "c": 8.201}, "sites": [["Cs", "4a", 0, 0.0664, 0], ["Cs", "4a", 0, 0.3953, 0.1466], ["Li", "4a", 0, 0.2067, 0.4165], ["As", "4a", 0, 0.3017, 0.7023], ["O", "4a", 0, 0.1658, 0.6586], ["O", "4a", 0, 0.3619, 0.5152], ["O", "8b", 0.2321, 0.3383, 0.8073]], "relaxed_in": "r²SCAN", "starting_structure": "a measured one from the Crystallography Open Database"}, "ground_state": {"method": "r²SCAN", "program": "dft", "energy_above_hull_meV_per_atom": 0, "magnetic_order": "none"}, "notes_on_the_results": {"notes": ["ε∞ is 2.75 and ε₀ is 7.75, and 1/ε∞ − 1/ε₀, as a mean over directions, is 0.234. The longitudinal polar modes that screen most lie between 15 and 105 meV. One mean stands for them only roughly.", "Electrons, at Γ: the conductivity mass is 0.44, and α uses ⟨√m⟩² = 0.44. Summed over the polar modes, α is 3.44, and with a mean phonon of 32 meV the length √(ħ/2mω) is 16.4 Å. The polaron is bound by 117 meV, and its mass is 0.94.", "Holes, at a point near k = (0, 0.5, 0): the conductivity mass is 6.1, and α uses ⟨√m⟩² = 8.5. Summed over the polar modes, α is 15.48, and with a mean phonon of 32 meV the length √(ħ/2mω) is 3.8 Å. The polaron is bound by 892 meV, and its mass is 20000. With the band's anisotropy, the coupling is taken to add to the polaron's mass as α = 20.81 would in a round band. By direction and band, the masses run from about 3.3 to 65 or more, so one mass stands for them only roughly. The polaron's binding and mass count as no value, since so strongly coupled a carrier may well trap itself and hop, which a large polaron's model doesn't describe."]}, "run_times": {"this_property": ["r²SCAN DFPT Γ-point phonons, permittivity and Born charges with their ground state (16 atoms, 45 k-points, further k-points of its own for the field's response): 41 s on 16 vCPUs (AMD EPYC).", "r²SCAN single point with band energies, 2 runs (16 atoms, 45 k-points): 10 s (bands at 56 k-points) and 19 s (bands at 98 k-points) on 16 vCPUs (AMD EPYC).", "Together these used 19 vCPU-minutes."]}}